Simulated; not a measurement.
{"formula": "Na2PbNiCl6", "space_group": "R3", "property": "magnetic ground state among collinear orders", "method": {"name": "r²SCAN+U+rVV10 (U = 2.4 eV on Ni)", "program": "dft", "known_error": "On oxides and halides with a U in our tests, it told rightly whether a magnet has a net moment or is an antiferromagnet in 158 of 184, missed measured ordered moments by 0.3 μB on average, and gave an order to 10 of 11 that really have none. Its competing phases and elements may have used any of our builds. Put on one zero, their energies agreed within 0.13 meV per atom in nine of ten, but about one magnetic run in fifty ended in another state."}, "notes": ["The moments are spins alone, and a site's is that within a sphere whose radius is about 0.4 of its atom's shortest bond.", "A label such as Cl1 counts that element's sites, in the structure's order.", "The values with spin–orbit coupling rest on a further run, with no atom moved and the spins started along c. All the others leave it out.", "In our tests on five chlorides and bromides, the gap in r²SCAN with a U was up to 1.5 eV too narrow.", "With spin–orbit coupling a gap in r²SCAN+U+rVV10 is usually too narrow, so it needn't be nearer the real one than the gap without."], "caution": "Some of these results are doubtful; see the notes after them.", "values": {"magnetic_order": "antiferromagnetic", "kind_of_order_is_decided_in_this_method": true, "net_moment_μB_per_formula_unit": 0.0, "site_moments_μB": {"Ni": [1.69, -1.69], "Cl1": [0.03, -0.03], "Cl2": [0.03, -0.03]}, "with_spin_orbit": {"sizes_of_spin_moments_μB": {"Ni": 1.69}}, "without_it_on_the_same_k_points": {"sizes_of_spin_moments_μB": {"Ni": 1.69}}, "list_of_orders": [{"order": "the ground state's order (spins opposed in 2/3 of the Ni–Ni pairs at 6.79 Å and 1/3 at 7.22 Å)", "energy_meV_per_magnetic_atom": -2.1}, {"order": "spins opposed in none of the Ni–Ni pairs at 6.79 Å and all at 7.22 Å", "energy_meV_per_magnetic_atom": -1.3}, {"order": "spins opposed in 2/3 of the Ni–Ni pairs at 6.79 Å and 2/3 at 7.22 Å", "energy_meV_per_magnetic_atom": -0.3}, {"order": "parallel spins", "energy_meV_per_magnetic_atom": 0}]}, "structure": {"cell": {"a": 6.787, "c": 18.202}, "sites": [["Na", "3a", 0, 0, 0], ["Na", "3a", 0, 0, 0.4885], ["Pb", "3a", 0, 0, 0.1959], ["Ni", "3a", 0, 0, 0.6875], ["Cl", "9b", 0.0227, 0.3774, 0.4259], ["Cl", "9b", 0.0484, 0.665, 0.2712]], "relaxed_in": "r²SCAN+U+rVV10 (U = 2.4 eV on Ni)", "starting_structure": "a calculated one from the Alexandria database"}, "ground_state": {"method": "r²SCAN+U+rVV10", "program": "dft", "energy_above_hull_meV_per_atom": 68}, "notes_on_the_results": {"notes": ["By their coarse meshes of k-points, the list's energies can be several meV off.", "Spins are opposed in 2/3 of the Ni–Ni pairs at 6.79 Å and in 1/3 at 7.22 Å. The spins form alternating (101) layers, 5.6 Å apart. With its spins parallel, the net moment is 2.00 μB per formula unit, which counts the spin outside the spheres too.", "This is the lowest state found from five collinear starts. The list's distances and energies, per Ni, are from rougher runs with fewer k-points, on the structure relaxed from parallel spins. With the full k-points, and relaxed only where that promised a gain, this state lies 2.1 meV per Ni below parallel spins. Relaxing this order promised next to no gain, so its structure is the one to which the parallel start relaxed. The list leaves out the state without moments, which lies at +2274."]}}